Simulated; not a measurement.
{"subject": "InSb with C on 6.25% of the In sites (9.0×10²⁰ cm⁻³)", "series": ["Dopants on 6.25% of the In sites of InSb (9.0×10²⁰ cm⁻³)", "C on In in InSb"], "host": {"name": "InSb", "space_group": "F-43m", "conventional_vectors_ang": {"a": [6.521, 0.0, 0.0], "b": [0.0, 6.521, 0.0], "c": [0.0, 0.0, 6.521]}, "about": "Its lattice was relaxed beforehand in our DFT code, with r²SCAN+rVV10.", "conduction_edge_at": "Γ", "valence_edge_at": "Γ"}, "cell": {"about": "One neutral dopant in a periodic cell with the undoped lattice, so the dopants form an ordered array, all of them substitutional, with no pairs, clusters or compensating defects. It doesn't show whether so much can be dissolved, or how much of it would be active in a real sample. In particular, one neutral dopant can't form a negative DX centre by taking another's electron.", "formula": "In15Sb16C", "nearest_dopants_apart_ang": 11.3, "vectors_ang": [[-6.521, 6.521, 6.521], [6.521, -6.521, 6.521], [6.521, 6.521, -6.521]]}, "structure": {"method": "r²SCAN in VASP 6.6.1 (our patched build), on a k-mesh of 3×3×3, through Γ, with our own optimiser. PBEsol first relaxed 6 starts with no symmetry in a cell of 64 atoms: the dopant on its site, with its neighbours moved out or in, with a bond broken in either of two ways, and shaken. r²SCAN then relaxed the lowest few there, each with the symmetry that it nearly had, and the best once more with no symmetry and a bond stretched. The lowest, and up to three others that might be lower at this concentration, were then relaxed in this cell. A form with less symmetry is taken only if it's lower by about 0.03 eV. In r²SCAN, a dopant whose valence differs from the replaced atom's began with a moment, and unless one is given lost it, or was lower without it. A hybrid's own relaxation, which wasn't run, might trap a carrier that this leaves free.", "site": "In site, beside 4 Sb", "point_group": "-43m", "keeps_the_site's_symmetry": true, "dopant's_move_ang": 0.0, "bonds_ang": ["Sb 2.350", "Sb 2.350", "Sb 2.350", "Sb 2.350"], "the_replaced_atom's_bonds_ang": ["Sb 2.824", "Sb 2.824", "Sb 2.824", "Sb 2.824"], "atoms_near_the_dopant_ang": ["C 0.000 0.000 0.000", "Sb 1.357 -1.357 -1.357", "Sb -1.357 1.357 -1.357", "Sb -1.357 -1.357 1.357", "Sb 1.357 1.357 1.357"]}, "lattice_strain": {"method": "r²SCAN in VASP 6.6.1 (our patched build): the doped cell's stress, less the undoped cell's and corrected for the plane waves' cutoff and the forces left on its atoms, over the host's stiffness. This is the strain that would free the cell, to first order, averaged over the dopant's orientations. It includes the free carriers' own effect. The bands below are at the undoped lattice, and the gap's further change is the undoped host's under this strain, in r²SCAN.", "known_error": "Against measured lattices, for 17 dopants in Si, Ge, diamond, GaAs, GaSb and two oxides, the median error in the strain over the dopants' density was 0.25 Å³, or 9%, with every sign right, which passed our check. In those oxides, Nb's in SrTiO₃ was 1% too large, and Sn's in In₂O₃ 37% too small. It has no layered host.", "mean_linear_strain_percent": -1.171, "linear_strain_over_the_dopants'_density_ang3": -12.98, "gap's_further_change_eV": 0.214}, "bands": {"method": "Each method is a self-consistent run in VASP 6.6.1 (our patched build) on the structure above, with a Gaussian smearing of 0.08 eV and no spin–orbit coupling. Our own script unfolds its orbitals by projecting them on the host's Bloch states. A doped cell's band edge is where most of the weight of the host's edge state has gone, so the dopant's own states may lie in the gap beyond it. Where the dopant splits degenerate states, an edge or valley is the mean of those that fold onto one k-point of the cell. Changes are from the same cell with no dopant, and an edge's own shift is against the mean potential at the cores of the host's atoms beyond the dopant's neighbours. A share on an atom is that of the weight within all the atoms' spheres. Carriers count as free where over half of their orbital (or 35%, if that gives a whole number of them) lies on the host's few states nearest the edge, or nearly all on its nearest dozen, and the edge itself holds some. Two filled orbitals that share one such state evenly count as one. The plane waves reach 430 eV, with the PAW files C_GW, In_d_GW and Sb_GW.", "known_error": "Which of a dopant's carriers are bound, and its own levels, weren't checked against measurements, and one dopant in a cell can't be a mixture of charge states. Mo on 6.25% of In₂O₃'s In sites has no free electrons here in HSE06, though measured Mo-doped films have 2 to 5×10²⁰ cm⁻³. In our tests on F in ZnO and Al in Si, a cutoff of 620 eV with finer grids moved the meta-GGAs' change of gap, Fermi level and mass by at most 1%. For Al in 54 atoms of Si, a finer k-mesh moved HSE06's by 3%, 1% and under 1%. The array's shape matters. For 147 dopants in two shapes of cell, scaled to one concentration, r²SCAN's change of gap differed by a median of 0.012 eV (28% of it), and for one in ten by over 0.04 eV, or more than its own size. ", "HSE06, a screened hybrid": {"k_mesh": "2×2×2, shifted off Γ", "spin": "It was started with a moment, and the array's moments are all parallel. An edge's level is the two spins' mean.", "outcome": "The dopant mixes so strongly with the host's conduction band that its electrons are neither clearly free nor clearly bound, so they are given no number, Fermi level or mass.", "moment_bohr_magnetons": {"in_the_dopant's_sphere": 0.05, "in_its_neighbours'": 0.15}, "undoped_gap_eV": 0.32, "conduction_edge": {"note": "It isn't well defined, since the dopant spreads its weight over levels that lie well apart.", "split_in_the_majority_spin_between": [{"shift_eV": -0.871, "weight_percent": 59}, {"shift_eV": 1.029, "weight_percent": 36}]}, "valence_edge": {"shift_eV": -0.052, "weight_kept_percent": 89, "on_the_dopant_percent": 1.1, "minority_spin_over_majority_eV": 0.018}}, "r²SCAN, a meta-GGA": {"k_mesh": "6×6×6, shifted off Γ", "spin": "It was started with a moment, and lost it.", "outcome": "The dopant mixes so strongly with the host's conduction band that its electrons are neither clearly free nor clearly bound, so they are given no number, Fermi level or mass.", "conduction_edge": {"note": "It isn't well defined, since the dopant spreads its weight over levels that lie well apart.", "split_between": [{"shift_eV": -0.783, "weight_percent": 61}, {"shift_eV": 1.036, "weight_percent": 34}]}, "valence_edge": {"shift_eV": -0.063, "weight_kept_percent": 89, "on_the_dopant_percent": 1.0}, "notes": ["It may also have a state with a moment, as another method does. Their energies weren't compared."]}, "TASK, a meta-GGA made for band gaps": {"k_mesh": "6×6×6, shifted off Γ", "spin": "It was started with a moment, and lost it.", "outcome": "The dopant mixes so strongly with the host's conduction band that its electrons are neither clearly free nor clearly bound, so they are given no number, Fermi level or mass.", "conduction_edge": {"note": "It isn't well defined, since the dopant spreads its weight over levels that lie well apart.", "split_between": [{"shift_eV": -0.918, "weight_percent": 60}, {"shift_eV": 1.117, "weight_percent": 36}]}, "valence_edge": {"shift_eV": -0.063, "weight_kept_percent": 90, "on_the_dopant_percent": 1.0}, "notes": ["It may also have a state with a moment, as another method does. Their energies weren't compared."]}, "LAK, a meta-GGA made for gaps and bonding": {"k_mesh": "6×6×6, shifted off Γ", "spin": "It was started with a moment, and the array's moments are all parallel. An edge's level is the two spins' mean.", "outcome": "The dopant mixes so strongly with the host's conduction band that its electrons are neither clearly free nor clearly bound, so they are given no number, Fermi level or mass.", "moment_bohr_magnetons": {"in_the_dopant's_sphere": 0.03, "in_its_neighbours'": 0.11}, "conduction_edge": {"note": "It isn't well defined, since the dopant spreads its weight over levels that lie well apart.", "split_in_the_majority_spin_between": [{"shift_eV": -0.882, "weight_percent": 55}, {"shift_eV": 0.893, "weight_percent": 40}]}, "valence_edge": {"shift_eV": -0.061, "weight_kept_percent": 89, "on_the_dopant_percent": 1.0, "minority_spin_over_majority_eV": 0.013}}}, "run_times": ["PBEsol relaxation of a doped cell in VASP, 6 runs (64 atoms): 218 to 527 s each on 16 vCPUs (AMD EPYC, Intel Xeon).", "r²SCAN relaxation of a doped cell in VASP, 2 runs (64 atoms): 1,407 to 6,619 s each on 32 vCPUs (AMD EPYC, Intel Xeon).", "r²SCAN relaxation of a doped cell in VASP, 2 runs (32 atoms): 421 to 461 s each on 16 vCPUs (Intel Xeon).", "r²SCAN bands of the doped cell in VASP, 2 runs (32 atoms): 1,045 to 1,693 s each on 32 vCPUs (AMD EPYC).", "r²SCAN stress of the doped cell in VASP (32 atoms): 2,579 s on 32 vCPUs (Intel Xeon).", "r²SCAN stress of the undoped cell in VASP (32 atoms): 1,314 s on 16 vCPUs (AMD EPYC).", "r²SCAN bands of the undoped cell in VASP (32 atoms): 736 s on 32 vCPUs (AMD EPYC).", "TASK bands of the doped cell in VASP (32 atoms): 1,217 s on 32 vCPUs (AMD EPYC).", "TASK bands of the undoped cell in VASP (32 atoms): 627 s on 32 vCPUs (AMD EPYC).", "LAK bands of the doped cell in VASP (32 atoms): 927 s on 32 vCPUs (Intel Xeon).", "LAK bands of the undoped cell in VASP (32 atoms): 649 s on 32 vCPUs (AMD EPYC).", "HSE06 bands of the doped cell in VASP (32 atoms): 3,006 s on 32 vCPUs (AMD EPYC).", "HSE06 bands of the undoped cell in VASP (32 atoms): 2,099 s on 32 vCPUs (Intel Xeon)."]}